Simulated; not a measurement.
{"formula": "Zn2Sn3O8", "space_group": "C2/m", "property": "Bader charges", "method": {"name": "r²SCAN, with Bader's analysis of the density", "program": "our DFT code", "known_error": "In our tests on over 100 crystals, our DFT code's and VASP's mean charges of an element differed by 0.01 e in the median, and by about 0.3 e at most, in perchlorates, where our DFT code's match a calculation with all the electrons."}, "notes": ["A Bader charge is not an oxidation state: in a salt it's usually smaller, and in an alloy it also counts how the atoms share the space.", "Our own script averages the atoms' charges, and gives any maximum of the density on a bond between two like atoms of a non-metal or metalloid to those atoms.", "The values leave out spin–orbit coupling.", "The remaining notes are on the crystal's structure and ground state.", "The gap of an oxide of Zn, Cd, In or tetravalent Sn in r²SCAN is often half the real one."], "structure": {"cell": {"a": 10.149, "b": 6.315, "c": 5.4, "beta": 111.95}, "sites": [["Zn", "4i", 0.3298, 0, 0.8698], ["Sn", "2a", 0, 0, 0], ["Sn", "4h", 0, 0.262, 0.5], ["O", "4i", 0.115, 0, 0.7416], ["O", "4i", 0.3823, 0, 0.2626], ["O", "8j", 0.1106, 0.2366, 0.2538]], "relaxed_in": "r²SCAN", "starting_structure": "a calculated one from the Alexandria database"}, "values": {"mean_charges_e": {"Zn": 1.35, "Sn": 2.54, "O": -1.29}, "mean_basin_volumes_Å3": {"Zn": 10.9, "Sn": 10.1, "O": 13.6}}, "ground_state": {"method": "r²SCAN", "program": "our DFT code", "energy_above_hull_meV_per_atom": 84, "magnetic_order": "none"}, "run_times": {"this_property": ["Our DFT code, r²SCAN single point with Bader charges (13 atoms, 252 k-points): 18 s on 4 vCPUs (AMD EPYC)."]}}